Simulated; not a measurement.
{"title": "I• breaking the Ge–Ge back bond of (*Ge)₂(*GeH)GeI, on Ge(100)-(2×1), with one H on each dimer atom", "sort": "a radical's attack on a back bond", "process": "chemical etching, by neutral molecules or atoms in a vacuum, with no ions, light or solvent", "equation": "(*Ge)₂(*GeH)GeI + I(g) → (*Ge)(*GeH)GeI₂ + *Ge•", "notation": "A star marks an atom that is bound to the rest of the solid, a dot a dangling bond, and (g) one molecule or atom in the gas.", "surface": "Ge(100)-(2×1), with one H on each dimer atom. On the reacting Ge atom, I took the place of H.", "molecules": ["I, iodine atom"], "series": [{"series": "A radical breaks one of a surface atom's bonds (the etchant: I; the surface: Ge(100)-(2×1), with one H on each dimer atom; the site: 1; the atom's end groups: I; the atom's bonds to the solid: 3; the atom that the radical attacks: the reacting one; the kind of bond: one to the solid)", "what_changes": "the bond", "here": "to *Ge (a back bond)"}, {"series": "A radical breaks one of a surface atom's bonds (the etchant: I; the atom's end groups: I; the atom's bonds to the solid: 3; the atom that the radical attacks: the reacting one; the kind of bond: one to the solid)", "what_changes": "the surface and its site, and where an atom has unlike bonds the one that breaks", "here": "Ge(100)-(2×1), with one H on each dimer atom; site 1; (*Ge)₂(*GeH)GeI; bond to *Ge (a back bond)"}, {"series": "A radical breaks one of a surface atom's bonds (the etchant: I; the surface: Ge(100)-(2×1), with one H on each dimer atom; the site: 1; the atom's end groups at first: I; the atom that the radical attacks: the reacting one; the kind of bond: one to the solid; the earlier steps' gas: HI)", "what_changes": "the number of earlier steps on that atom, and where an atom has unlike bonds the one that breaks", "here": "0, (*Ge)₂(*GeH)GeI, bond to *Ge (a back bond)"}, {"series": "A radical breaks one of a surface atom's bonds (the etchant: X; the surface: Ge(100)-(2×1), with one H on each dimer atom; the site: 1; the bond: to *Ge (a back bond); the atom's end groups: X; the atom's bonds to the solid: 3; the atom that the radical attacks: the reacting one)", "what_changes": "the halogen X", "here": "I"}], "method": {"slab": "The slab was cut from the bulk crystal, with 7 atomic layers and an H-capped back. The lowest 2 layers and their H are held. For this record DFT relaxed all but the 32 held atoms of the slab's 80 (Ge₅₆H₂₃I), in a periodic cell of 11.31 by 11.31 Å at 90° (1.28 nm²) that is 25 Å high.", "dft": "Plane-wave PAW DFT, with a cutoff of 510 eV (around which the plane waves fade out), a 2×2 mesh of k-points shifted from Γ by 0.5 and 0.5 of a step, Gaussian smearing of 0.01 eV and a dipole correction. Each gas is one molecule in a box, at the same cutoff. Structures were converged on r²SCAN+rVV10's own forces, to 0.03 eV/Å unless a doubt says otherwise, by our optimiser, in which a learned potential only chooses the next point. Each energy is then a single point with a search for lower electronic states, magnetic ones included. The values in HSE06-D3(BJ), rev-vdW-DF2 and RPBE are such single points on r²SCAN+rVV10's structures, and not those methods' own minima or saddles. RPBE has no dispersion term, so can put a state that dispersion binds, as it does a large adsorbed molecule, far too high.", "search": "Paths were searched with the potential PET-MAD (PET-MAD-S 1.6, learned from r²SCAN without spin), with D3(BJ) added. From 2 choices of reacting atoms it relaxed 98 poses with the bonds half made, tried to climb from 7 of them to saddles, and drove the bonds from 26 other starts, and found 15 paths, repeats included. 2 of the lowest paths were then tried in DFT. The record gives one that runs downhill from the gas if there is one, and otherwise the lowest, preferring those without side reactions. Each saddle has a negative curvature in DFT, and was followed down on both sides. A lower path, or another reaction altogether, may exist. Any barrier between the gas and the path's start wasn't searched for in DFT. Beside those counts, a second search from 24 new starts, with another learned potential, offered DFT two further paths. The path that is given came from it. Paths that begin after some other reaction were refused. That was so for 16 of the first search's tries, so another reaction may come first. The lowest product was also sought by a second search, from new starts. Products with no other broken bond were also sought from every side of the bond. DFT also relaxed an adsorbed form that an earlier search had met on this surface, for this step or another. That gave the adsorbed complex, in which the gas lies 5.8 Å from the nearest of the surface's reacting atoms. A further try sought open lines along which to lead the etchant to the bond, but none looked promising in PET-MAD, so DFT followed none.", "zero_point_terms": "They are harmonic, from the vibrations of 11 atoms at and around the reacting bonds, with all the others held.", "warnings": "The optimiser's points go through the program's interface for dynamics, which can warn of a trajectory's energy whenever the search jumps to an unrelated structure. A real change of electronic state at a given structure shows against its single point, and is then listed as a doubt."}, "known_errors": ["For five abstractions of H from silanes and germane by H or Br atoms in the gas, whose measured activation energies are 0.03 to 0.22 eV, r²SCAN+rVV10 and HSE06-D3(BJ) gave no barrier, and CCSD(T) on r²SCAN+rVV10's paths was 67% too low, so all missed our mark. The highest step of one atom's removal didn't predict the measured activation energies of eight whole etches of Si and SiO₂, and missed our mark. Three of those, all by halogens or their atoms, had a stage for which no path to a stable product was found, and the other five were off by 0.8 eV on average (about 80%).", "In a random 44 steps with a whole barrier, a harder search from another seed moved that by a mean 0.04 eV (3%), and lowered no highest saddle by over 0.05 eV, but in two it found only a barrier 0.3 or 0.5 eV (5 or 48%) higher. Of eight with a partial or stray path, it lowered one by 1.05 eV (75% of those barriers' mean). Of 11 with no barrier, it gave a saddle in one. ", "Energies are electronic ones, extrapolated to no smearing, with no zero-point, thermal or entropy terms and no spin–orbit coupling. They hold for this slab and coverage, and the slab's size wasn't varied for this case."], "doubts": ["Semilocal DFT spreads an unpaired electron too widely, which usually lowers a radical's barriers, and can remove them.", "Spin–orbit coupling is left out. It lowers a free halogen atom more than a bound one, so energies from the gas are too low, slightly for Cl and most for I.", "Some of these results are doubtful; see the notes after them."], "reacting_bonds": {"mechanism_searched": "The radical binds to the reacting Ge atom, and the bond parts. An attack on the bond's other atom is another step.", "site_and_mechanism": "directly", "bonds_to_form": ["Ge49–I81"], "bonds_to_break": ["Ge49–Ge41"]}, "outcome": "No stable product was found. The atoms had to be dragged into the product's bonding, and fell out of it when they were let go. Any saddle among the states only leads to an intermediate on the way. The etchant first binds elsewhere (Ge53–I81), so the path starts from there.", "values": [{"quantity": "barrier", "definition": "The step has no stable product, and so no barrier.", "eV": null}, {"quantity": "adsorption energy", "definition": "The energy of the adsorbed complex less that of the reactants apart. It's negative where the gas binds, before it reacts. Only places near the reacting sites were searched. Here the adsorbed radical has already lost most of its spin, and so is chemically bound.", "eV": {"r²SCAN+rVV10": -0.84, "HSE06-D3(BJ)": -0.79, "rev-vdW-DF2": -1.07, "RPBE": -0.42}, "agreement": "The slab's 3 methods with dispersion agree on the sign, and span 0.28 eV, or 33% of r²SCAN+rVV10's value. RPBE, without dispersion, has the same sign as r²SCAN+rVV10.", "zero_point_term_to_add_eV": {"r²SCAN+rVV10": 0.01}}], "notes": ["No rate is given, since the barrier or the vibrations that were calculated don't support one.", "HSE06-D3(BJ)'s values are less sure, since the program warned of the adsorbed complex (gap may close)."], "states": {"about": "All of these are r²SCAN+rVV10's, unless a key names another method. An atom's number is its place in the cell, and a bonded neighbour is any atom within about 1.3 times the sum of the covalent radii, which at a saddle can be a mere contact. Energies count from the surface before the step, with any arriving gas far away. An imaginary wavenumber is from DFT's curvature along a direction that the optimiser's model gave, so its size is a lower limit. Stiff vibrations are the harmonic ones above 1300 cm⁻¹, of the atoms around the reacting bonds alone. Bader's charges are left out where their basins were doubtful, and on a slab with covalent bonds between like atoms, where their signs can mislead. Löwdin's are on another scale, and are too positive by the electrons that their orbitals miss, as their mean shows. Atoms' moments are Hirshfeld's. A slab's gap and edges are those of the whole thin slab at its k-points, surface states and underside included, so they aren't the material's own. Those points omit Γ, so they can overstate even the slab's gap, and serve only to compare states. The dipole is the whole cell's, and is positive where its positive end is on top.", "in_order": [{"state": "the surface before the step", "is": "a minimum", "lengths_Å": {"Ge49–Ge41": 2.45}, "stiff_vibrations_per_cm": [2063, 2067], "bonded_neighbours_Å": {"Ge41": "Ge56 2.44, Ge36 2.45, Ge49 2.45, Ge33 2.47", "Ge49": "Ge42 2.45, Ge41 2.45, Ge52 2.51, I80 2.56"}, "loewdin_charges_e": {"Ge41": 0.01, "Ge49": 0.13, "mean of all atoms": 0.03}, "gap_eV": {"r²SCAN+rVV10": 1.4, "HSE06-D3(BJ)": 1.79}, "band_edges_from_the_vacuum_eV": {"r²SCAN+rVV10": {"highest_filled": -5.2, "lowest_empty": -3.8}, "HSE06-D3(BJ)": {"highest_filled": -5.39, "lowest_empty": -3.59}}, "dipole_e_Å": -0.2}, {"state": "the arriving gas", "is": "an atom of I", "bonded_neighbours_Å": {"I81": "none"}, "loewdin_charges_e": {"I81": 0.01, "mean of all atoms": 0.01}, "moments_muB": {"molecule": 1.0, "I81": 1.0}}, {"state": "the adsorbed complex", "is": "a minimum off the path, the lowest that was found with the gas whole, which may lie at another site", "energy_eV": -0.84, "lengths_Å": {"I81–Ge44": 3.2, "I81–Ge47": 3.31}, "stiff_vibrations_per_cm": [2072, 2100], "bonded_neighbours_Å": {"Ge44": "Ge51 2.46, Ge52 2.46, Ge39 2.50, Ge36 2.52, I81 3.20", "Ge47": "Ge55 2.45, Ge50 2.45, Ge38 2.49, Ge39 2.50", "I81": "Ge44 3.20"}, "loewdin_charges_e": {"Ge44": 0.06, "Ge47": 0.05, "I81": -0.32, "mean of all atoms": 0.03}, "moments_muB": {"cell": 1.0, "I81": 0.19}, "gap_eV": {"r²SCAN+rVV10": 0.05, "HSE06-D3(BJ)": 0.11}, "dipole_e_Å": -0.55, "other_bonds_since_the_reactants": "Ge44–I81 formed"}, {"state": "the path's start", "is": "a minimum", "energy_eV": -0.63, "lengths_Å": {"Ge49–I81": 4.13, "Ge49–Ge41": 2.45}, "other_bonds_since_the_reactants": "Ge53–I81 formed"}, {"state": "saddle 1", "is": "a saddle", "energy_eV": -0.5, "lengths_Å": {"Ge49–I81": 3.73, "Ge49–Ge41": 2.44}, "angles_deg": {"Ge41–Ge49–I81": 158}, "imaginary_wavenumber_per_cm": 64, "stiff_vibrations_per_cm": [2079, 2087], "bonded_neighbours_Å": {"Ge41": "Ge36 2.44, Ge49 2.44, Ge56 2.45, Ge33 2.46", "Ge49": "Ge41 2.44, Ge42 2.47, Ge52 2.52, I80 2.55", "I81": "Ge52 3.13, Ge53 3.18"}, "loewdin_charges_e": {"Ge41": 0.0, "Ge49": 0.16, "I81": -0.31, "mean of all atoms": 0.03}, "gap_eV": {"r²SCAN+rVV10": 0.0, "HSE06-D3(BJ)": 0.0}, "dipole_e_Å": -0.64, "other_bonds_since_the_reactants": "Ge52–I81 and Ge53–I81 formed"}, {"state": "intermediate 1", "is": "a minimum", "energy_eV": -0.66, "lengths_Å": {"Ge49–I81": 3.89, "Ge49–Ge41": 2.44}, "other_bonds_since_the_reactants": "Ge52–I81 formed"}, {"state": "saddle 2", "is": "a saddle", "energy_eV": -0.46, "lengths_Å": {"Ge49–I81": 3.24, "Ge49–Ge41": 2.51}, "angles_deg": {"Ge41–Ge49–I81": 161}, "imaginary_wavenumber_per_cm": 45, "stiff_vibrations_per_cm": [2083, 2098], "bonded_neighbours_Å": {"Ge41": "Ge36 2.42, Ge56 2.45, Ge33 2.47, Ge49 2.51", "Ge49": "Ge42 2.48, Ge41 2.51, Ge52 2.55, I80 2.58", "I81": "none"}, "loewdin_charges_e": {"Ge41": 0.0, "Ge49": 0.17, "I81": -0.33, "mean of all atoms": 0.03}, "gap_eV": {"r²SCAN+rVV10": 0.0, "HSE06-D3(BJ)": 0.0}, "dipole_e_Å": -0.69}, {"state": "intermediate 2", "is": "a minimum", "energy_eV": -0.56, "lengths_Å": {"Ge49–I81": 2.73, "Ge49–Ge41": 2.73}}, {"state": "the path's end", "is": "no minimum, but the point to which the atoms were dragged", "energy_eV": -0.55, "lengths_Å": {"Ge49–I81": 2.64, "Ge49–Ge41": 3.1}}]}, "structures": {"about": "Positions in Å of the reacting groups and the atoms that hold them, with the vacuum along +z. The minima and saddles are r²SCAN+rVV10's. The slab is periodic in its plane, so two bonded atoms may be printed a cell apart.", "the path's start": "Ge33 2.82 5.67 12.70; Ge36 5.65 2.82 12.41; Ge41 4.31 4.14 13.95; Ge42 7.16 7.02 14.05; Ge49 6.15 5.11 15.24; Ge52 7.91 3.30 15.30; Ge53 10.49 6.17 15.76; Ge56 3.37 2.30 15.27; I80 5.11 5.80 17.46; I81 9.22 5.44 17.99", "saddle 1": "Ge33 2.81 5.67 12.70; Ge36 5.65 2.82 12.42; Ge41 4.29 4.14 13.94; Ge42 7.18 7.00 14.09; Ge49 6.09 5.13 15.27; Ge52 7.91 3.39 15.49; Ge53 10.79 6.24 15.43; Ge56 3.36 2.30 15.26; I80 4.88 5.89 17.38; I81 8.85 5.31 17.77", "saddle 2": "Ge33 2.83 5.67 12.73; Ge36 5.65 2.81 12.42; Ge41 4.33 4.14 13.95; Ge42 7.16 7.01 14.10; Ge49 6.15 5.13 15.37; Ge52 7.92 3.29 15.40; Ge53 10.81 6.22 15.36; Ge56 3.37 2.30 15.25; I80 4.47 5.92 17.16; I81 8.32 5.54 17.74"}, "notes_on_the_results": {"doubts": ["One of the adsorbed forms that were tried reacted as DFT relaxed it, by this step or another, so there may be a way with no barrier.", "In saddle 1, saddle 2 and intermediate 2 the total moment doesn't fit the number of electrons, since levels are partly filled over the k-points. That is no true spin state of one reacting site.", "The single point of the path's start has a force of 0.29 eV/Å, where the run that made its structure had 0.01.", "The program warned of the electronic state or energy of the path's start (changed spin).", "The single point of intermediate 1 has a force of 0.29 eV/Å, where the run that made its structure had 0.03.", "The program warned of the electronic state or energy of intermediate 1 (changed spin).", "The single point of the path's end, whose energy is the one used, lies 0.07 eV below the run that made its structure, so the two are probably in different electronic states."]}, "run_times": ["r²SCAN+rVV10 relaxation, with the learned potential PET-MAD choosing the steps, 6 runs (80 to 81 atoms): 44 to 1,210 s each on 16 vCPUs (AMD EPYC, Intel Xeon, Intel Xeon 6975P-C).", "r²SCAN+rVV10 single point, with a search for lower electronic states, 18 runs (80 to 81 atoms): 144 to 818 s each on 16 vCPUs (AMD EPYC, AMD EPYC 9755, Intel Xeon, Intel Xeon 6975P-C, Intel Xeon Platinum 8488C).", "search for the step's paths with the learned potential PET-MAD and D3(BJ) (81 atoms): 1,103 s on 16 vCPUs (Intel Xeon).", "starts for a second search with the learned potential PET-MAD and D3(BJ) (81 atoms): 164 s on 8 vCPUs (AMD EPYC).", "searches for saddles and their ends with a learned potential, and not DFT (81 atoms): 105 s on one shared H100.", "single points on a second search's paths with the learned potential PET-MAD and D3(BJ) (81 atoms): 69 s on 4 vCPUs (AMD EPYC).", "r²SCAN+rVV10 relaxation of a molecule in the DFT code, with the learned potential PET-MAD choosing the steps (1 atoms): 49 s on 8 vCPUs (AMD EPYC).", "r²SCAN+rVV10 single point of a molecule in the DFT code, with a search for lower electronic states (1 atoms): 74 s on 8 vCPUs (AMD EPYC).", "r²SCAN+rVV10 search for saddles and their ends in the DFT code, with the learned potential PET-MAD choosing the steps, 2 runs (81 atoms): 15,296 to 20,540 s each on 16 vCPUs (Intel Xeon).", "search for the lowest product with the learned potential PET-MAD and D3(BJ) (81 atoms): 258 s on 16 vCPUs (AMD EPYC).", "first guesses at the step's saddles with the learned potential PET-MAD and D3(BJ) (81 atoms): 112 s on 16 vCPUs (Intel Xeon).", "relaxations with a learned potential, and not DFT (81 atoms): 38 s on one shared H100.", "checks of the proposed structures with the learned potential PET-MAD and D3(BJ) (81 atoms): 21 s on 8 vCPUs (Intel Xeon).", "rev-vdW-DF2 single point of a molecule in the DFT code, with a search for lower electronic states (1 atoms): 57 s on 8 vCPUs (AMD EPYC).", "RPBE single point of a molecule in the DFT code, with a search for lower electronic states (1 atoms): 26 s on 8 vCPUs (AMD EPYC).", "HSE06-D3(BJ) single point of a molecule in the DFT code, with a search for lower electronic states (1 atoms): 38 s on 8 vCPUs (AMD EPYC).", "rev-vdW-DF2 single point, with a search for lower electronic states (80 atoms): 126 s on 16 vCPUs (AMD EPYC 9755).", "RPBE single point, with a search for lower electronic states (80 atoms): 57 s on 16 vCPUs (AMD EPYC).", "HSE06-D3(BJ) single point, with a search for lower electronic states (80 atoms): 30 s on one H100.", "rev-vdW-DF2 single points on 3 structures in the DFT code, with a search for lower electronic states (81 atoms): 764 s on 16 vCPUs (AMD EPYC 9755).", "RPBE single points on 3 structures in the DFT code, with a search for lower electronic states (81 atoms): 696 s on 16 vCPUs (AMD EPYC 9755).", "HSE06-D3(BJ) single points on 3 structures in the DFT code, with a search for lower electronic states (81 atoms): 91 s on one H100.", "r²SCAN+rVV10 force constants by finite differences in the DFT code, 4 runs (80 to 81 atoms): 499 to 3,019 s each on 16 vCPUs (AMD EPYC, AMD EPYC 9755).", "r²SCAN+rVV10 force constants by finite differences in the DFT code (1 atoms): 93 s on 8 vCPUs (AMD EPYC).", "search for open lines to the bond with the learned potential PET-MAD and D3(BJ) (81 atoms): 177 s on 16 vCPUs (Intel Xeon).", "search for an intact product with the learned potential PET-MAD and D3(BJ) (81 atoms): 359 s on 16 vCPUs (AMD EPYC)."]}